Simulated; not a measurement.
{"formula": "ZnCrO(AsO4)", "space_group": "Pnma", "property": "magnetic ground state among collinear orders", "method": {"name": "r²SCAN+U (U = 1 eV on Cr)", "program": "dft", "known_error": "On oxides and halides with a U in our tests, it told rightly whether a magnet has a net moment or is an antiferromagnet in 158 of 184, missed measured ordered moments by 0.3 μB on average, and gave an order to 10 of 11 that really have none. Its competing phases and elements may have used any of our builds. Put on one zero, their energies agreed within 0.13 meV per atom in nine of ten, but about one magnetic run in fifty ended in another state."}, "notes": ["The moments are spins alone, and a site's is that within a sphere whose radius is about 0.4 of its atom's shortest bond.", "In our tests on oxides, the gap in r²SCAN with a U missed measured ones by 0.5 eV on average, and was about as often too wide as too narrow."], "caution": "Some of these results are doubtful; see the notes after them.", "values": {"magnetic_order": "ferromagnetic", "kind_of_order_is_decided_in_this_method": false, "net_moment_μB_per_formula_unit": 3.0, "magnetisation_T": 0.37, "site_moments_μB": {"Cr": 2.43}, "list_of_orders": [{"order": "spins opposed in none of the Cr–Cr pairs at 3.07 Å and half at 5.59 Å", "energy_meV_per_magnetic_atom": -0.2}, {"order": "spins opposed in none of the Cr–Cr pairs at 3.07 Å and all at 5.59 Å", "energy_meV_per_magnetic_atom": -0.1}, {"order": "parallel spins", "energy_meV_per_magnetic_atom": 0}, {"order": "spins opposed in half of the Cr–Cr pairs at 3.07 Å and half at 5.59 Å", "energy_meV_per_magnetic_atom": 5.5}, {"order": "spins opposed in all of the Cr–Cr pairs at 3.07 Å and none at 5.59 Å", "energy_meV_per_magnetic_atom": 13.2}]}, "structure": {"cell": {"a": 7.665, "b": 6.139, "c": 8.134}, "sites": [["Zn", "4c", 0.0257, 0.25, 0.3093], ["Cr", "4a", 0, 0, 0], ["As", "4c", 0.3486, 0.25, 0.8246], ["O", "4c", 0.0112, 0.25, 0.54], ["O", "4c", 0.1496, 0.25, 0.9181], ["O", "4c", 0.3899, 0.25, 0.3925], ["O", "8d", 0.142, 0.5224, 0.2072]], "relaxed_in": "r²SCAN+U (U = 1 eV on Cr)", "starting_structure": "a calculated one from the Materials Project"}, "ground_state": {"method": "r²SCAN+U", "program": "dft", "energy_above_hull_meV_per_atom": 63}, "notes_on_the_results": {"notes": ["By their coarse meshes of k-points, the list's energies can be several meV off.", "The crystal's relaxation began in space group P2_12_12_1 with 32 atoms in the primitive cell, and ended within 0.03 Å of the higher symmetry of space group Pnma.", "The magnetic order is undecided, since the lowest states are too close to rank with confidence. One of them has opposed spins and no net moment, and the values are for another.", "No state is clearly lower than this one, of those found from 13 collinear starts. The list's distances and energies, per Cr, are from rougher runs with fewer k-points, on the structure relaxed from parallel spins. With the two compared states relaxed and with the full k-points, the best other state lies 0.2 meV per Cr lower. That is so slight that parallel spins are shown by convention. In the rougher runs, an opposed order at −0.1 meV per Cr has a gap in r²SCAN+U that is 0.29 eV wider than parallel spins'. The list leaves out further states, from +5.5 up."]}}